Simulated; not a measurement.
{"title": "H₂O₂ breaking the Si–Ge back bond of (*Ge)(*Si)(*SiH)SiH, on Si(100)-(2×1), with one H on each dimer atom", "sort": "cleavage of a back bond", "process": "chemical etching, by neutral molecules or atoms in a vacuum, with no ions, light or solvent", "equation": "(*Ge)(*Si)(*SiH)SiH + H₂O₂(g) → (*Si)(*SiH)SiH(OH) + *Ge(OH)", "notation": "A star marks an atom that is bound to the rest of the solid, a dot a dangling bond, and (g) one molecule or atom in the gas.", "surface": "Si(100)-(2×1), with one H on each dimer atom. Ge took the place of one of the Si atoms that bind the reacting atom to the solid.", "molecules": ["H₂O₂, hydrogen peroxide"], "series": [{"series": "A molecule breaks one of a surface atom's bonds (the proton's relay: none; the surface: Si(100)-(2×1), with one H on each dimer atom; the site: 1; the bond: to *Ge (a back bond); the atom's end groups: H; the atom's bonds to the solid: 3; the atom's replaced neighbours: 1 Ge)", "what_changes": "the etchant", "here": "H₂O₂"}, {"series": "A molecule breaks one of a surface atom's bonds (the etchant: H₂O₂; the proton's relay: none; the surface: Si(100)-(2×1), with one H on each dimer atom; the site: 1; the atom's end groups: H; the atom's bonds to the solid: 3; the atom's replaced neighbours: 1 Ge; the kind of bond: one to the solid)", "what_changes": "the bond", "here": "to *Ge (a back bond)"}, {"series": "A molecule breaks one of a surface atom's bonds (the etchant: H₂O₂; the proton's relay: none; the surface: Si(100)-(2×1), with one H on each dimer atom; the site: 1; the atom's end groups: H; the atom's bonds to the solid: 3; the kind of bond: one to the solid)", "what_changes": "the atom's replaced neighbours, and where an atom has unlike bonds the one that breaks", "here": "1 Ge, bond to *Ge (a back bond)"}], "method": {"slab": "The slab was cut from the bulk crystal, with 7 atomic layers and an H-capped back. The lowest 2 layers and their H are held. For this record DFT relaxed all but the 32 held atoms of the slab's 80 (GeSi₅₅H₂₄), in a periodic cell of 10.87 by 10.87 Å at 90° (1.18 nm²) that is 25 Å high.", "dft": "Plane-wave PAW DFT, with a cutoff of 540 eV (around which the plane waves fade out), a 2×2 mesh of k-points shifted from Γ by 0.5 and 0.5 of a step, Gaussian smearing of 0.01 eV and a dipole correction. Each gas is one molecule in a box, at the same cutoff. Structures were converged on r²SCAN+rVV10's own forces, to 0.03 eV/Å unless a doubt says otherwise, by our optimiser, in which a learned potential only chooses the next point. Each energy is then a single point with a search for lower electronic states, magnetic ones included. The values in HSE06-D3(BJ), rev-vdW-DF2, RPBE and ωB97M-V are such single points on r²SCAN+rVV10's structures, and not those methods' own minima or saddles. RPBE has no dispersion term, so can put a state that dispersion binds, as it does a large adsorbed molecule, far too high.", "search": "Paths were searched with the potential PET-MAD (PET-MAD-S 1.6, learned from r²SCAN without spin), with D3(BJ) added. From 1 choice of reacting atoms it relaxed 112 poses with the bonds half made, tried to climb from 16 of them to saddles, and drove the bonds from 26 other starts, and found 2 paths, repeats included. One of the lowest paths was then tried in DFT. A path, or another reaction altogether, may exist. Beside those counts, a second search from 40 new starts, with another learned potential, offered DFT no further path. Paths that begin after some other reaction were refused. That was so for 2 of the first search's tries, so another reaction may come first. Products with no other broken bond were also sought from every side of the bond. A further try sought open lines along which to lead the etchant to the bond, but none looked promising in PET-MAD, so DFT followed none.", "zero_point_terms": "They are harmonic, from the vibrations of 14 atoms at and around the reacting bonds, with all the others held.", "warnings": "The optimiser's points go through the program's interface for dynamics, which can warn of a trajectory's energy whenever the search jumps to an unrelated structure. A real change of electronic state at a given structure shows against its single point, and is then listed as a doubt."}, "known_errors": ["Where 17 saddles from the same search were set against experiments, mostly for small molecules on silicon and metals, r²SCAN+rVV10's energy from the gas was off by 0.38 eV on average (70% of their mean size), and too low in 16. Against seven measured activation energies of eliminations from silanes, halodisilanes and germanes in the gas, r²SCAN+rVV10 with zero-point terms was off by 0.18 eV on average (8%), and missed our mark on the changes between like reactions (0.28 eV off, or about 100% of their mean size). On those molecules ωB97M-V (7%) and CCSD(T) (5%) met our marks. The highest step of one atom's removal didn't predict the measured activation energies of eight whole etches of Si and SiO₂, and missed our mark. Three of those, all by halogens or their atoms, had a stage for which no path to a stable product was found, and the other five were off by 0.8 eV on average (about 80%).", "In a random 44 steps with a whole barrier, a harder search from another seed moved that by a mean 0.04 eV (3%), and lowered no highest saddle by over 0.05 eV, but in two it found only a barrier 0.3 or 0.5 eV (5 or 48%) higher. Of eight with a partial or stray path, it lowered one by 1.05 eV (75% of those barriers' mean). Of 11 with no barrier, it gave a saddle in one. ", "Energies are electronic ones, extrapolated to no smearing, with no zero-point, thermal or entropy terms and no spin–orbit coupling. They hold for this slab and coverage, and the slab's size wasn't varied for this case."], "doubts": ["In this step both of the molecule's halves form new bonds. A step in which one atom is taken and the rest escapes as a radical wasn't searched, and may be easier.", "This is the flat monohydride, whereas a wafer that was last cleaned in HF is rougher and richer in H."], "reacting_bonds": {"mechanism_searched": "The reacting Si atom gains OH, and the Ge atom from which it parts gains OH.", "where_the_product's_search_began": "directly", "bonds_to_form": ["Si49–O81", "Ge48–O82"], "bonds_to_break": ["O81–O82", "Si49–Ge48"]}, "outcome": "No path for this step was found, so the barrier is unknown. The search ended thus: “It reacted in another way first.” The product is the lowest that a separate search with the potential found, relaxed by DFT.", "values": [{"quantity": "barrier", "definition": "No path was found.", "eV": null}, {"quantity": "adsorption energy", "definition": "The energy of the adsorbed complex less that of the reactants apart. It's negative where the gas binds, before it reacts. Only places near the reacting sites were searched.", "eV": {"r²SCAN+rVV10": -0.3, "HSE06-D3(BJ)": -0.27, "rev-vdW-DF2": -0.27, "RPBE": 0.15, "ωB97M-V": -0.3}, "agreement": "The slab's 4 methods with dispersion agree on the sign, and span 0.03 eV, or 10% of r²SCAN+rVV10's value. RPBE, without dispersion, has the opposite sign to r²SCAN+rVV10.", "zero_point_term_to_add_eV": {"r²SCAN+rVV10": 0.04}}, {"quantity": "reaction energy", "definition": "The energy of the surface after the step less that of the reactants apart. It's negative where the step releases energy.", "eV": {"r²SCAN+rVV10": -3.68, "HSE06-D3(BJ)": -3.51, "rev-vdW-DF2": -3.4, "RPBE": -2.73, "ωB97M-V": -3.72}, "agreement": "The slab's 4 methods with dispersion agree on the sign, and span 0.32 eV, or 9% of r²SCAN+rVV10's value. RPBE, without dispersion, has the same sign as r²SCAN+rVV10.", "zero_point_term_to_add_eV": {"r²SCAN+rVV10": 0.06}}], "states": {"about": "All of these are r²SCAN+rVV10's, unless a key names another method. An atom's number is its place in the cell, and a bonded neighbour is any atom within about 1.3 times the sum of the covalent radii, which at a saddle can be a mere contact. Energies count from the surface before the step, with any arriving gas far away. Stiff vibrations are the harmonic ones above 1300 cm⁻¹, of the atoms around the reacting bonds alone. Bader's charges are left out where their basins were doubtful, and on a slab with covalent bonds between like atoms, where their signs can mislead. Löwdin's are on another scale, and are too positive by the electrons that their orbitals miss, as their mean shows. A slab's gap and edges are those of the whole thin slab at its k-points, surface states and underside included, so they aren't the material's own. Those points omit Γ, so they can overstate even the slab's gap, and serve only to compare states. Where a molecule has no bound empty level, its LUMO is a state of its box. The dipole is the whole cell's, and is positive where its positive end is on top.", "in_order": [{"state": "the surface before the step", "is": "a minimum", "lengths_Å": {"Si49–Ge48": 2.39}, "stiff_vibrations_per_cm": [2155, 2159, 2163], "bonded_neighbours_Å": {"Ge48": "Si36 2.39, Si49 2.39, Si56 2.39, Si33 2.41", "Si49": "H73 1.49, Si41 2.35, Si52 2.41, Ge48 2.39"}, "loewdin_charges_e": {"Ge48": -0.09, "Si49": 0.18, "mean of all atoms": 0.04}, "gap_eV": {"r²SCAN+rVV10": 1.68, "HSE06-D3(BJ)": 2.11}, "band_edges_from_the_vacuum_eV": {"r²SCAN+rVV10": {"highest_filled": -5.23, "lowest_empty": -3.54}, "HSE06-D3(BJ)": {"highest_filled": -5.47, "lowest_empty": -3.36}}, "dipole_e_Å": 0.04}, {"state": "the arriving gas", "is": "a molecule of H₂O₂", "lengths_Å": {"O81–O82": 1.45}, "stiff_vibrations_per_cm": [1335, 1441, 3755, 3759], "bonded_neighbours_Å": {"O81": "H83 0.97, O82 1.45", "O82": "H84 0.97, O81 1.45"}, "loewdin_charges_e": {"O81": -0.36, "O82": -0.36, "mean of all atoms": 0.04}, "homo_lumo_gap_eV": {"r²SCAN+rVV10": 5.96, "HSE06-D3(BJ)": 7.36}}, {"state": "the adsorbed complex", "is": "a minimum off the path, the lowest that was found with the gas whole, which may lie at another site", "energy_eV": -0.3, "lengths_Å": {"O81–O82": 1.45, "H84–H74": 1.83, "H83–H75": 1.93}, "stiff_vibrations_per_cm": [1358, 1425, 2156, 2164, 2188, 3638, 3657], "bonded_neighbours_Å": {"H74": "Si50 1.50", "H75": "Si51 1.50", "O81": "H83 0.97, O82 1.45", "O82": "H84 0.97, O81 1.45", "H83": "O81 0.97", "H84": "O82 0.97"}, "loewdin_charges_e": {"H74": -0.09, "H75": -0.07, "O81": -0.35, "O82": -0.34, "H83": 0.42, "H84": 0.42, "mean of all atoms": 0.04}, "gap_eV": {"r²SCAN+rVV10": 1.68, "HSE06-D3(BJ)": 2.11}, "dipole_e_Å": -0.04}, {"state": "the surface after the step", "is": "a minimum", "energy_eV": -3.68, "lengths_Å": {"Si49–O81": 1.68, "Ge48–O82": 1.9, "O81–O82": 2.34, "Si49–Ge48": 3.52}, "stiff_vibrations_per_cm": [1797, 2135, 2146, 3719, 3867], "bonded_neighbours_Å": {"Ge48": "O82 1.90, Si56 2.38, Si36 2.38, Si33 2.39", "Si49": "H73 1.55, O81 1.68, O82 1.92, Si52 2.39, Si41 2.40", "O81": "H83 0.96, Si49 1.68", "O82": "H84 0.97, Ge48 1.90, Si49 1.92"}, "loewdin_charges_e": {"Ge48": 0.34, "Si49": 0.85, "O81": -0.77, "O82": -0.66, "mean of all atoms": 0.04}, "gap_eV": {"r²SCAN+rVV10": 1.84, "HSE06-D3(BJ)": 2.27}, "band_edges_from_the_vacuum_eV": {"r²SCAN+rVV10": {"highest_filled": -5.14, "lowest_empty": -3.31}, "HSE06-D3(BJ)": {"highest_filled": -5.41, "lowest_empty": -3.13}}, "dipole_e_Å": 0.1, "other_bonds_since_the_reactants": "Si49–O82 formed"}]}, "structures": {"about": "Positions in Å of the reacting groups and the atoms that hold them, with the vacuum along +z. The minima and saddles are r²SCAN+rVV10's. The slab is periodic in its plane, so two bonded atoms may be printed a cell apart.", "the surface before the step": "Si33 -0.02 5.45 12.47; Si36 2.73 2.71 12.23; Si41 4.16 6.72 13.73; Ge48 1.42 4.01 13.75; Si49 3.26 4.94 14.97; Si52 4.94 3.22 14.95; Si56 0.50 2.17 14.97; H73 2.89 5.32 16.37", "the surface after the step": "Si33 -0.08 5.47 12.41; Si36 2.80 2.72 12.26; Si41 4.19 6.72 13.81; Ge48 1.23 3.88 13.62; Si49 3.85 5.15 15.60; Si52 5.01 3.13 15.04; Si56 0.43 2.07 14.95; H73 5.24 5.55 16.16; O81 3.07 5.38 17.07; O82 2.04 4.85 15.04; H83 3.68 5.63 17.76; H84 1.51 4.81 15.84"}, "run_times": ["r²SCAN+rVV10 relaxation, with the learned potential PET-MAD choosing the steps, 12 runs (80 to 84 atoms): 42 to 222 s each on 16 vCPUs (AMD EPYC, AMD EPYC 9755, Intel Xeon, Intel Xeon 6975P-C).", "r²SCAN+rVV10 single point, with a search for lower electronic states, 16 runs (80 to 84 atoms): 54 to 194 s each on 16 vCPUs (AMD EPYC, Intel Xeon, Intel Xeon 6975P-C).", "search for the step's paths with the learned potential PET-MAD and D3(BJ), 2 runs (84 atoms): 1,886 to 5,645 s each on 16 vCPUs (AMD EPYC, Intel Xeon).", "starts for a second search with the learned potential PET-MAD and D3(BJ), 2 runs (84 atoms): 221 to 305 s each on 8 vCPUs (AMD EPYC).", "searches for saddles and their ends with a learned potential, and not DFT, 2 runs (84 atoms): 171 to 182 s each on one shared H100.", "r²SCAN+rVV10 relaxation of a molecule in the DFT code, with the learned potential PET-MAD choosing the steps (4 atoms): 34 s on 8 vCPUs (Intel Xeon).", "r²SCAN+rVV10 single point of a molecule in the DFT code, with a search for lower electronic states (4 atoms): 22 s on 8 vCPUs (AMD EPYC).", "r²SCAN+rVV10 search for saddles and their ends in the DFT code, with the learned potential PET-MAD choosing the steps, 2 runs (84 atoms): 3,317 to 5,205 s each on 16 vCPUs (AMD EPYC, AMD EPYC 9755).", "search for the lowest product with the learned potential PET-MAD and D3(BJ) (84 atoms): 424 s on 16 vCPUs (AMD EPYC).", "rev-vdW-DF2 single point of a molecule in the DFT code, with a search for lower electronic states (4 atoms): 14 s on 8 vCPUs (AMD EPYC).", "RPBE single point of a molecule in the DFT code, with a search for lower electronic states (4 atoms): 11 s on 8 vCPUs (AMD EPYC).", "HSE06-D3(BJ) single point of a molecule in the DFT code, with a search for lower electronic states (4 atoms): 21 s on 8 vCPUs (AMD EPYC).", "ωB97M-V single point of a molecule in the DFT code, with a search for lower electronic states (4 atoms): 61 s on 8 vCPUs (AMD EPYC).", "rev-vdW-DF2 single point, with a search for lower electronic states, 3 runs (80 to 84 atoms): 42 to 113 s each on 16 vCPUs (AMD EPYC, Intel Xeon).", "RPBE single point, with a search for lower electronic states, 3 runs (80 to 84 atoms): 23 to 97 s each on 16 vCPUs (AMD EPYC, Intel Xeon).", "HSE06-D3(BJ) single point, with a search for lower electronic states (80 atoms): 18 s on one H200.", "ωB97M-V single point, with a search for lower electronic states (80 atoms): 34 s on one H200.", "HSE06-D3(BJ) single point, with a search for lower electronic states, 2 runs (84 atoms): 299 to 381 s each on 16 vCPUs (Intel Xeon).", "ωB97M-V single point, with a search for lower electronic states, 2 runs (84 atoms): 1,032 to 1,733 s each on 16 vCPUs (Intel Xeon).", "r²SCAN+rVV10 force constants by finite differences in the DFT code, 6 runs (80 to 84 atoms): 562 to 1,226 s each on 16 vCPUs (AMD EPYC, Intel Xeon).", "r²SCAN+rVV10 force constants by finite differences in the DFT code (4 atoms): 80 s on 8 vCPUs (AMD EPYC).", "rev-vdW-DF2 single points on 3 structures in the DFT code, with a search for lower electronic states (84 atoms): 188 s on 16 vCPUs (Intel Xeon).", "RPBE single points on 3 structures in the DFT code, with a search for lower electronic states (84 atoms): 298 s on 16 vCPUs (Intel Xeon).", "HSE06-D3(BJ) single points on 3 structures in the DFT code, with a search for lower electronic states (84 atoms): 51 s on one H100.", "single points of a molecule or a capped cluster in HSE06-D3(BJ), ωB97M-V, r²SCAN+rVV10, in a triple-zeta basis, in the DFT code, 5 runs (4 to 32 atoms): 7 to 76 s each on 8 vCPUs (AMD EPYC).", "search for open lines to the bond with the learned potential PET-MAD and D3(BJ) (84 atoms): 616 s on 16 vCPUs (AMD EPYC).", "search for an intact product with the learned potential PET-MAD and D3(BJ) (84 atoms): 567 s on 16 vCPUs (AMD EPYC)."]}